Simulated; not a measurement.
{"formula": "Sr2MgPt4Sn3", "space_group": "P-4m2", "property": "surface energy and work function", "of": {"face": "(0 0 1)", "terminations": ["half a plane of Sr, with Sn at 1.27 Å beneath it as cut", "half a plane of Sr, with Pt at 1.37 Å beneath it as cut"]}, "method": {"name": "r²SCAN on a slab", "program": "dft", "known_error": "In our r²SCAN tests, work functions were 0.2 eV too low on average and up to 0.7 (37 faces of 16 crystals), and five elements' mean surface energies within 21% of measurement; compounds' are untested."}, "notes": ["The surface stress is rough: in our test on one face of a metal, it went from 0.8 to 1.9 N/m with the mesh and the thickness.", "The cut leaves half of one plane on each side, and a face that ends in a whole plane can have very different values.", "The cut breaks 19.0 Sr–Pt (3.50 to 3.52 Å), 14.2 Sr–Sn (3.49 to 3.61 Å), 4.7 Pt–Sn (2.64 Å) and 4.7 Sr–Mg (3.61 Å) bonds per nm², for the two new faces together.", "The slab's two sides differ, so its energy and stress are their means, and any pair of numbers is in the order of the terminations.", "The slab is bare and stoichiometric. A learned potential (PET-OMat) chose its cut and starting positions, from which r²SCAN relaxed it, with its middle held. A reconstruction may have been missed, and no other thickness was tried.", "The values leave out spin–orbit coupling."], "structure": {"cell": {"a": 4.592, "c": 10.83}, "sites": [["Sr", "2g", 0, 0.5, 0.2566], ["Mg", "1a", 0, 0, 0], ["Pt", "1c", 0.5, 0.5, 0.5], ["Pt", "1d", 0, 0, 0.5], ["Pt", "2g", 0, 0.5, 0.8699], ["Sn", "1b", 0.5, 0.5, 0], ["Sn", "2g", 0, 0.5, 0.6262]], "relaxed_in": "r²SCAN", "starting_structure": "a calculated one from the Alexandria database", "slab": {"atoms": 20, "thickness_A": 10.8, "surface_cell": {"a": 4.59, "b": 9.18, "gamma": 90.0}}}, "values": {"mean_surface_energy_J_per_m2": 0.98, "work_function_eV": [2.45, 2.57], "mean_tensile_surface_stress_averaged_over_directions_N_per_m": 0.3, "outer_atoms_move_out_from_slab_middle_A": [{"Sr": -0.41}, {"Sr": -0.32}]}, "ground_state": {"method": "r²SCAN", "program": "dft", "energy_above_hull_meV_per_atom": 26, "magnetic_order": "none"}, "notes_on_the_results": {"notes": ["Another cut of this face gives 0.98 J/m², as the mean of its two sides."]}, "run_times": {"this_property": ["The learned potential PET-OMat, first guess at the structure, which DFT may not use (10 atoms): 11 s on 4 vCPUs (AMD EPYC).", "The learned potential PET-OMat, screening and relaxations of candidate slabs, 3 runs (at most 112 atoms): from 66 s (1 face) to 6.2 min (13 faces) on 16 vCPUs (Intel Xeon), summing to 9.2 min.", "r²SCAN relaxation in a fixed cell, 5 runs (cell with vacuum): from 15 s (10 atoms, 64 k-points, 4 steps) to 66 s (30 atoms, 32 k-points, 5 steps) on 16 vCPUs (AMD EPYC), summing to 3.5 min.", "r²SCAN single point, 8 runs: from 13 s (10 atoms, 864 k-points) to 66 s (30 atoms, 60 k-points, cell with vacuum) on 16 vCPUs, summing to 5.3 min.", "r²SCAN single point (10 atoms, 144 k-points, cell with vacuum): 2.6 min on 4 vCPUs (Intel Xeon).", "Together these used 5.0 vCPU-hours.", "These runs were for 5 cuts of its faces together."]}}